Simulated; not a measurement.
{"what": "the Zn 2p, Ga 2p, In 3d and O 1s XPS lines at a defect", "defect": "a vacancy of O", "place": "2.6 Å into the amorphous InGa₃Zn₂O₈ from interface 2, amorphous InGa₃Zn₂O₈ over amorphous HfO₂", "stack": "amorphous HfO₂ on amorphous InGa₃Zn₂O₈", "series": ["XPS lines: the O vacancy in a stack of amorphous HfO₂ on amorphous InGa₃Zn₂O₈, by its depth at interface 2, amorphous InGa₃Zn₂O₈ over amorphous HfO₂"], "model": "The clean cell has 260 atoms and is 11.0 × 11.0 Å in the plane. It repeats 14 Å of amorphous InGa₃Zn₂O₈ and 12 Å of amorphous HfO₂, with no vacuum. The periodic stack has 14 Å of amorphous InGa₃Zn₂O₈ and 12 Å of amorphous HfO₂, with two abrupt interfaces and no hydrogen. Both glasses were melted and quenched together, with walls to keep their cations from mixing, on the learned potential NEP89, and then annealed on the learned potential PET-MAD, while a restraint kept the layers from polarising along the normal. This one was chosen from 8 that r²SCAN relaxed, by their energies, gaps, built-in fields and odd coordinations. It was quenched as InGaZnO₄, and Ga then replaced half of the In, evenly in depth and on the sites with fewer neighbours. r²SCAN aged it by keeping whichever of 601 local disturbances lowered it, and relaxed its atoms and its period at a fixed area. The glass rearranged on that replacement, with atoms moving by up to 2.3 Å, so a site may have other neighbours than in the InGaZnO₄ stack. It is one model of many possible local structures.", "method": "XPS binding energies by ΔSCF in VASP 6.6.1, with plane waves to 420 eV and PAW potentials, in the screened hybrid HSE06, the meta-GGA r²SCAN and the GGA PBEsol, each self-consistent. A binding energy is the total energy with one core electron taken from one atom, less the ground state's, with the atoms held. The valence electrons relax about the hole. The hole is spherical and has no spin, and the other core electrons are frozen, so there are no multiplets, spin–orbit splittings, satellites or widths. The structures were relaxed beforehand in our DFT code's HSE06. The runs have the one k-point (¼, ¼, ¼). The electron leaves the cell, and the hole's periodic images are removed by this study's own solution of Komsa and Pasquarello's model, with the layers' calculated optical permittivities. That leaves a lone hole at its nearest interface, with the thick layer on each side going on for ever, and with any layer of under 8.5 Å between them as it is. No layer has free carriers. The defect has the lowest form that a search found near its site, from starts that were built by rule or proposed by learned potentials. It's named as it was built, and its bonds show what it became. Only a few of the added and near atoms have a hole. Most near ones were picked for a bond to an added atom or for the largest change of their potential in our DFT code, so they aren't typical. Each charge has the spin that a search for lower electronic states found in our DFT code, and keeps it with the hole. Of the charges that stayed at the defect, those given are up to three that HSE06 has lowest as the Fermi level crosses the upper half of the gap of amorphous InGa₃Zn₂O₈, with the one at its top, and the neutral one of a bare O vacancy. None under −4 was tried, and those over +4 only for some impurities and added protons. The defect's own images are removed by that model too, with static permittivities, and its cell is lined up with the clean stack at the far atoms. The PAW files are Ga_d, Hf_sv_GW, In_d, O and Zn. VASP's warning from BRMIX comes once, as a charged cell's run starts from neutral atoms' densities, and is harmless there. Where mixing didn't settle, a run went on by direct minimisation, and any error from FEXCP is that first try's.", "known_errors": "Against measurements, this study's HSE06 values (r²SCAN's at metals) were off on average by 0.32 eV (28.4%) in 55 shifts of atoms at interfaces or defects (with the right sign in 50 of the 51 of 0.3 eV or more), 0.33 eV (12.1%) in 16 shifts between layers (with the right sign in 16 of the 16 of 0.3 eV or more) and 0.42 eV (42% of a typical shift of 1 eV) in 38 lines counted from another element's or from a metal's Fermi level. Our marks are 25% with nine right signs in ten for each of the first two groups, and 0.5 eV for the third. By those, the first misses. Without GeO₂'s values, whose miss led us to change Ge's PAW file, the first group was 0.29 eV (26.6%) off, and the first misses. 49 more measured values have no calculated one. A measured peak's assignment to a bonding is itself often inferred, and some were measured on another shell, as Ga's and Ge's 3d. Of the shifts in the first two groups, Ga's 6 were 0.39 eV (55%) off, too small; In's 2 were 0.20 eV (41%) off, too small; O's 12 were 0.50 eV (32.1%) off. As a test of the frozen core, HSE06's shifts between gas molecules were set against all-electron ΔSCF in PySCF: Zn 2p was, on average over 2 shifts, 0.07 eV (5%) too small; Ga 2p was, on average over 2 shifts, 0.08 eV (5%) too large; In 3d was, in one shift, within 0.01 eV (1%); O 1s was, on average over 15 shifts, 0.02 eV (1%) off. In r²SCAN, a cell of twice the area moved six shifts in three clean stacks by up to 0.04 eV (4% of a shift of 1 eV), and a 4 × 4 mesh of k-points by up to 0.01. A shift between two layers includes this model's interface dipole. Its error can only be judged from the band offsets, which have the functional's own error too. Over this study's defects the size checks average 0.02, 0.03 and 0.07 eV at charges 0, ±1 and ±2 (about 9, 3 and 6% of the initial-state changes), though far-reaching forms have none. At ±3 and ±4, where few have one, the correction for the defect's images averages 0.4 eV (25%). No higher charge has one, so those are the least sure. ", "notes": ["With the defect in charge +2, 12 bonds beyond the defect's own atoms have formed or broken, so the changes include a rearrangement of the stack."], "conventions": "A shift is positive where the binding energy is higher, and counts from a layer's mean line in the clean stack: Zn 2p, Ga 2p, In 3d and O 1s from that of the amorphous InGa₃Zn₂O₈ and O 1s from that of the amorphous HfO₂. A mean line is that of the layer's regular inner atoms, with their mean initial state and the mean screening of up to three of them. A shift's initial-state part is that of the core's Kohn–Sham level in the ground state, and its final-state part is the rest, which comes from how the hole is screened. Where both layers have an element, each atom's shift counts from the layer in which it lies. No shift between the two layers is given, since this model's interface dipole is probably far from a real stack's. Each binding energy is calculated as a difference from the same line in a gas, and put on an absolute scale by the measured Zn 2p₃/₂ at 1029.1 eV in Zn (as given in J. Chem. Phys., 68, 696, 1978) and O 1s at 539.9 eV in H₂O (as given in Huang, J. Chem. Theory Comput., 20, 7990, 2024). A shift uses no measured value. The valence edge of amorphous InGa₃Zn₂O₈ is its bulk's, at the layer's middle in the clean stack, in each functional's own bands, and a crystal's includes spin–orbit coupling. Its distance from this cell's last filled level is our DFT code's, with r²SCAN's for PBEsol. A measurement from the Fermi level is higher by that level's height over the edge. An IAO charge is an atom's charge in our DFT code's intrinsic atomic orbitals, in HSE06, without the hole. Atoms keep their numbers in the clean stack. A depth counts from the plane that divides two layers, which an interface's own atoms can lie on either side of. Interface 1 is amorphous InGa₃Zn₂O₈ under amorphous HfO₂. Interface 2 is amorphous InGa₃Zn₂O₈ over amorphous HfO₂. Added atoms follow the last. A change is an atom's binding energy with the defect, less its own in the clean stack. Places in Å count from the defect's centre, with z across the layers. A size check is what a cell of twice the area, relaxed again, would add to a line's initial-state part, going by the potential at that atom in our DFT code's HSE06. The values don't include it.", "mean_lines_of_the_clean_stack": [{"line": "In 3d", "layer": "amorphous InGa₃Zn₂O₈", "inner_atoms": 5, "of_which_a_hole_counts_in_the_mean": 3, "shift_eV": "the zero", "In 3d binding energy from the valence edge of amorphous InGa₃Zn₂O₈, less that of gaseous InCl₃ from the vacuum, eV": {"HSE06": -11.18, "r²SCAN": -10.41, "PBEsol": -10.19}, "standard_deviation_of_their_initial_state_shifts_in_PBEsol_eV": 0.11, "slope_of_the_layer's_initial_state_shifts_along_z_in_PBEsol_eV_per_nm": 0.4, "part of the line that is screening by the other layers, in the continuum model, eV": -0.01}, {"line": "Ga 2p", "layer": "amorphous InGa₃Zn₂O₈", "inner_atoms": 17, "of_which_a_hole_counts_in_the_mean": 3, "shift_eV": "the zero", "Ga 2p binding energy from the valence edge of amorphous InGa₃Zn₂O₈, less that of gaseous GaCl₃ from the vacuum, eV": {"HSE06": -11.01, "r²SCAN": -10.26, "PBEsol": -10.03}, "standard_deviation_of_their_initial_state_shifts_in_PBEsol_eV": 0.29, "slope_of_the_layer's_initial_state_shifts_along_z_in_PBEsol_eV_per_nm": 0.4, "part of the line that is screening by the other layers, in the continuum model, eV": -0.01}, {"line": "Zn 2p", "layer": "amorphous InGa₃Zn₂O₈", "inner_atoms": 8, "of_which_a_hole_counts_in_the_mean": 3, "shift_eV": "the zero", "Zn 2p₃/₂ binding energy from the valence edge of amorphous InGa₃Zn₂O₈, eV": {"HSE06": 1019.11, "r²SCAN": 1019.8, "PBEsol": 1019.91}, "standard_deviation_of_their_initial_state_shifts_in_PBEsol_eV": 0.27, "slope_of_the_layer's_initial_state_shifts_along_z_in_PBEsol_eV_per_nm": 0.4, "part of the line that is screening by the other layers, in the continuum model, eV": -0.01}, {"line": "O 1s", "layer": "amorphous InGa₃Zn₂O₈", "inner_atoms": 45, "of_which_a_hole_counts_in_the_mean": 3, "shift_eV": "the zero", "O 1s binding energy from the valence edge of amorphous InGa₃Zn₂O₈, eV": {"HSE06": 528.02, "r²SCAN": 528.84, "PBEsol": 529.15}, "standard_deviation_of_their_initial_state_shifts_in_PBEsol_eV": 0.37, "slope_of_the_layer's_initial_state_shifts_along_z_in_PBEsol_eV_per_nm": 0.4, "part of the line that is screening by the other layers, in the continuum model, eV": -0.01}, {"line": "O 1s", "layer": "amorphous HfO₂", "inner_atoms": 43, "of_which_a_hole_counts_in_the_mean": 3, "shift_eV": "the zero", "standard_deviation_of_their_initial_state_shifts_in_PBEsol_eV": 0.21, "slope_of_the_layer's_initial_state_shifts_along_z_in_PBEsol_eV_per_nm": 0.06, "part of the line that is screening by the other layers, in the continuum model, eV": 0.01}], "the_same_atoms_in_the_clean_stack": [{"atom": "Zn52", "place": "3.6 Å into the amorphous InGa₃Zn₂O₈ from interface 2", "bonds_angstrom": {"O215": 1.884, "O102": 1.922, "O96": 2.0}, "bond_angles_degrees": [97, 107, 129], "iao_charge": 1.5, "Zn 2p shift, eV": {"HSE06": 0.03, "r²SCAN": 0.02, "PBEsol": 0.01}, "parts_of_PBEsol's_shift_eV": {"initial_state": 0.14, "final_state": -0.13}}, {"atom": "Ga13", "place": "2.5 Å into the amorphous InGa₃Zn₂O₈ from interface 2", "bonds_angstrom": {"O102": 1.889, "O110": 1.916, "O206": 1.949, "O222": 1.985, "O107": 2.126, "O231": 2.17}, "iao_charge": 1.02, "Ga 2p shift, eV": {"HSE06": -0.63, "r²SCAN": -0.61, "PBEsol": -0.58}, "parts_of_PBEsol's_shift_eV": {"initial_state": -0.63, "final_state": 0.05}}, {"atom": "In39", "place": "1.1 Å into the amorphous InGa₃Zn₂O₈ from interface 2", "bonds_angstrom": {"O225": 2.08, "O102": 2.114, "O70": 2.132, "O125": 2.216, "O61": 2.288, "O181": 2.321}, "iao_charge": 1.18, "In 3d shift, eV": {"HSE06": -0.34, "r²SCAN": -0.31, "PBEsol": -0.29}, "parts_of_PBEsol's_shift_eV": {"initial_state": -0.25, "final_state": -0.04}}, {"atom": "O220", "place": "5.0 Å into the amorphous InGa₃Zn₂O₈ from interface 2", "bonds_angstrom": {"Ga4": 1.831, "Ga36": 1.837, "In37": 2.246}, "bond_angles_degrees": [114, 118, 118], "iao_charge": -0.81, "O 1s shift, eV": {"HSE06": 0.11, "r²SCAN": 0.11, "PBEsol": 0.09}, "parts_of_PBEsol's_shift_eV": {"initial_state": 0.01, "final_state": 0.08}}, {"atom": "O181", "place": "2.4 Å into the amorphous InGa₃Zn₂O₈ from interface 2", "bonds_angstrom": {"Ga36": 1.87, "Ga27": 1.933, "Zn43": 2.199, "In39": 2.321}, "iao_charge": -0.88, "O 1s shift, eV": {"HSE06": -0.5, "r²SCAN": -0.47, "PBEsol": -0.45}, "parts_of_PBEsol's_shift_eV": {"initial_state": -0.39, "final_state": -0.06}}], "with_the_defect": [{"charge": "+2", "net_spin_moment_mu_B": 0, "Fermi levels at which our DFT code's HSE06 has it lowest of the charges that stayed at the defect, in eV over the valence edge of amorphous InGa₃Zn₂O₈ where that layer comes nearest, in a gap of 2.86 eV": [0.0, 2.86], "place": "2.5 Å into the amorphous InGa₃Zn₂O₈ from interface 2", "new_bonds_angstrom": {"Ga14–O121": 1.98, "In32–O233": 2.2, "Zn44–O103": 2.23, "Zn49–O215": 2.15, "Zn52–O70": 1.94, "Zn52–O124": 2.09, "Zn52–O220": 2.13, "Zn54–O96": 2.08}, "broken_bonds_angstrom": {"Ga6–O93": 2.75, "Ga14–O115": 2.98, "In32–O70": 3.39, "Zn44–O110": 3.78, "Zn49–O98": 3.17, "Zn52–O96": 2.98, "Zn54–O103": 2.73, "Zn59–O121": 2.57}, "atoms_with_a_hole": [{"atom": "Zn52", "which": "2.2 Å from the defect's centre", "place": "4.3 Å into the amorphous InGa₃Zn₂O₈ from interface 2", "bonds_angstrom": {"O215": 1.877, "O70": 1.941, "O124": 2.088, "O220": 2.126}, "iao_charge": 1.5, "Zn 2p shift, eV": {"HSE06": 1.09, "r²SCAN": 1.04, "PBEsol": 0.94}, "parts_of_PBEsol's_shift_eV": {"initial_state": 1.08, "final_state": -0.14}, "change_eV": {"HSE06": 1.06, "r²SCAN": 1.01, "PBEsol": 0.93}, "parts_of_PBEsol's_change_eV": {"initial_state": 0.94, "final_state": -0.01}}, {"atom": "Ga13", "which": "2.2 Å from the defect's centre", "place": "2.5 Å into the amorphous InGa₃Zn₂O₈ from interface 2", "bonds_angstrom": {"O110": 1.83, "O231": 1.891, "O206": 1.935, "O222": 1.939, "O107": 2.114}, "iao_charge": 1.03, "Ga 2p shift, eV": {"HSE06": 0.22, "r²SCAN": 0.18, "PBEsol": 0.15}, "parts_of_PBEsol's_shift_eV": {"initial_state": 0.17, "final_state": -0.02}, "change_eV": {"HSE06": 0.85, "r²SCAN": 0.8, "PBEsol": 0.73}, "parts_of_PBEsol's_change_eV": {"initial_state": 0.81, "final_state": -0.08}}, {"atom": "In39", "which": "2.2 Å from the defect's centre", "place": "1.0 Å into the amorphous InGa₃Zn₂O₈ from interface 2", "bonds_angstrom": {"O225": 2.06, "O125": 2.099, "O70": 2.135, "O61": 2.16, "O181": 2.222}, "iao_charge": 1.19, "In 3d shift, eV": {"HSE06": 0.54, "r²SCAN": 0.49, "PBEsol": 0.45}, "parts_of_PBEsol's_shift_eV": {"initial_state": 0.55, "final_state": -0.1}, "change_eV": {"HSE06": 0.88, "r²SCAN": 0.8, "PBEsol": 0.74}, "parts_of_PBEsol's_change_eV": {"initial_state": 0.8, "final_state": -0.06}}, {"atom": "O220", "which": "2.8 Å from the defect's centre", "place": "5.0 Å into the amorphous InGa₃Zn₂O₈ from interface 2", "bonds_angstrom": {"Ga36": 1.87, "Ga4": 1.894, "Zn52": 2.126, "In37": 2.48}, "iao_charge": -0.88, "O 1s shift, eV": {"HSE06": 1.07, "r²SCAN": 1.02, "PBEsol": 0.93}, "parts_of_PBEsol's_shift_eV": {"initial_state": 1.05, "final_state": -0.12}, "change_eV": {"HSE06": 0.96, "r²SCAN": 0.91, "PBEsol": 0.84}, "parts_of_PBEsol's_change_eV": {"initial_state": 1.04, "final_state": -0.2}}, {"atom": "O181", "which": "2.5 Å from the defect's centre", "place": "2.4 Å into the amorphous InGa₃Zn₂O₈ from interface 2", "bonds_angstrom": {"Ga36": 1.856, "Ga27": 1.981, "In39": 2.222}, "bond_angles_degrees": [92, 128, 128], "iao_charge": -0.84, "O 1s shift, eV": {"HSE06": 0.08, "r²SCAN": 0.06, "PBEsol": 0.03}, "parts_of_PBEsol's_shift_eV": {"initial_state": 0.18, "final_state": -0.15}, "change_eV": {"HSE06": 0.59, "r²SCAN": 0.54, "PBEsol": 0.48}, "parts_of_PBEsol's_change_eV": {"initial_state": 0.57, "final_state": -0.09}}], "near_atoms_angstrom": {"O110": [-1.42, 1.15, -0.71], "O70": [-0.04, -2.13, 0.27], "Ga13": [-0.06, 2.17, -0.02], "In39": [0.77, -1.37, -1.56], "Zn52": [-0.85, -1.15, 1.74], "O181": [2.36, -0.7, -0.17], "Ga36": [2.2, 0.35, 1.36], "O222": [1.62, 2.06, 0.93], "O220": [1.07, -0.63, 2.49], "Zn49": [-2.94, 0.35, 0.29], "O107": [1.36, 2.18, -1.59], "O206": [-0.72, 2.38, 1.78], "O215": [-2.28, -0.07, 2.29], "Zn50": [-1.7, -2.8, -0.78], "O225": [1.73, -0.23, -2.98], "Zn53": [-1.76, 1.65, -2.57], "O96": [-3.16, -1.57, -0.09]}, "PBEsol's initial-state changes of the near atoms' lines, with no hole, eV": {"O110 1s": 0.42, "O70 1s": 0.77, "Ga13 2p": 0.81, "In39 3d": 0.8, "Zn52 2p": 0.94, "O181 1s": 0.57, "Ga36 2p": 0.65, "O222 1s": 0.79, "O220 1s": 1.04, "Zn49 2p": 0.11, "O107 1s": 0.48, "O206 1s": 0.51, "O215 1s": 1.23, "Zn50 2p": -0.04, "O225 1s": 0.44, "Zn53 2p": 0.25, "O96 1s": 0.48}}, {"charge": "0", "net_spin_moment_mu_B": 0, "Fermi levels at which our DFT code's HSE06 has it lowest of the charges that stayed at the defect, in eV over the valence edge of amorphous InGa₃Zn₂O₈ where that layer comes nearest, in a gap of 2.86 eV": "none", "place": "2.5 Å into the amorphous InGa₃Zn₂O₈ from interface 2", "new_bonds_angstrom": {"In39–Zn52": 2.76}, "broken_bonds_angstrom": {"In39–O61": 2.9, "In39–O125": 2.76}, "atoms_with_a_hole": [{"atom": "Zn52", "which": "1.6 Å from the defect's centre", "place": "3.3 Å into the amorphous InGa₃Zn₂O₈ from interface 2", "bonds_angstrom": {"O215": 1.914, "O96": 1.983, "In39": 2.757}, "bond_angles_degrees": [93, 103, 164], "iao_charge": 1.32, "Zn 2p shift, eV": {"HSE06": 0.22, "r²SCAN": 0.22, "PBEsol": 0.22}, "parts_of_PBEsol's_shift_eV": {"initial_state": 0.95, "final_state": -0.73}, "change_eV": {"HSE06": 0.19, "r²SCAN": 0.19, "PBEsol": 0.21}, "parts_of_PBEsol's_change_eV": {"initial_state": 0.81, "final_state": -0.6}, "size_check_eV": -0.03}, {"atom": "Ga13", "which": "2.1 Å from the defect's centre", "place": "2.5 Å into the amorphous InGa₃Zn₂O₈ from interface 2", "bonds_angstrom": {"O110": 1.891, "O206": 1.929, "O222": 1.961, "O231": 1.983, "O107": 2.031}, "iao_charge": 0.86, "Ga 2p shift, eV": {"HSE06": -0.36, "r²SCAN": -0.4, "PBEsol": -0.33}, "parts_of_PBEsol's_shift_eV": {"initial_state": -0.03, "final_state": -0.3}, "change_eV": {"HSE06": 0.26, "r²SCAN": 0.22, "PBEsol": 0.25}, "parts_of_PBEsol's_change_eV": {"initial_state": 0.6, "final_state": -0.35}, "size_check_eV": 0.03}, {"atom": "In39", "which": "1.6 Å from the defect's centre", "place": "1.4 Å into the amorphous InGa₃Zn₂O₈ from interface 2", "bonds_angstrom": {"O225": 2.112, "O70": 2.191, "O181": 2.241, "Zn52": 2.757}, "iao_charge": 0.63, "In 3d shift, eV": {"HSE06": -0.18, "r²SCAN": -0.14, "PBEsol": -0.13}, "parts_of_PBEsol's_shift_eV": {"initial_state": 0.39, "final_state": -0.52}, "change_eV": {"HSE06": 0.16, "r²SCAN": 0.17, "PBEsol": 0.16}, "parts_of_PBEsol's_change_eV": {"initial_state": 0.65, "final_state": -0.49}, "size_check_eV": -0.02}, {"atom": "O220", "which": "2.9 Å from the defect's centre", "place": "5.0 Å into the amorphous InGa₃Zn₂O₈ from interface 2", "bonds_angstrom": {"Ga36": 1.832, "Ga4": 1.841, "In37": 2.255}, "bond_angles_degrees": [111, 117, 119], "iao_charge": -0.81, "O 1s shift, eV": {"HSE06": 0.21, "r²SCAN": 0.2, "PBEsol": 0.18}, "parts_of_PBEsol's_shift_eV": {"initial_state": 0.17, "final_state": 0.01}, "change_eV": {"HSE06": 0.1, "r²SCAN": 0.09, "PBEsol": 0.09}, "parts_of_PBEsol's_change_eV": {"initial_state": 0.16, "final_state": -0.07}, "size_check_eV": -0.03}, {"atom": "O181", "which": "2.7 Å from the defect's centre", "place": "2.5 Å into the amorphous InGa₃Zn₂O₈ from interface 2", "bonds_angstrom": {"Ga36": 1.874, "Ga27": 1.962, "In39": 2.241}, "bond_angles_degrees": [102, 109, 133], "iao_charge": -0.86, "O 1s shift, eV": {"HSE06": -0.41, "r²SCAN": -0.38, "PBEsol": -0.35}, "parts_of_PBEsol's_shift_eV": {"initial_state": -0.19, "final_state": -0.16}, "change_eV": {"HSE06": 0.09, "r²SCAN": 0.09, "PBEsol": 0.1}, "parts_of_PBEsol's_change_eV": {"initial_state": 0.21, "final_state": -0.11}, "size_check_eV": -0.02}], "near_atoms_angstrom": {"Zn52": [-1.27, -0.56, 0.77], "In39": [0.66, -0.89, -1.17], "Ga13": [0.01, 2.1, -0.02], "O181": [2.61, -0.67, -0.09], "Ga36": [2.35, 0.38, 1.44], "O222": [1.69, 2.03, 0.98], "O110": [-1.71, 2.11, -0.82], "O70": [0.48, -2.8, -0.12], "O220": [1.33, -0.72, 2.49], "O107": [1.32, 2.1, -1.57], "O96": [-2.73, -1.06, -0.47], "O206": [-0.67, 2.37, 1.77], "O215": [-2.2, -0.15, 2.39], "Zn50": [-1.59, -2.85, -0.84], "O225": [1.74, -0.27, -2.88], "Zn49": [-3.26, 0.88, -0.52], "O204": [-0.89, 0.11, -3.34]}, "PBEsol's initial-state changes of the near atoms' lines, with no hole, eV": {"Zn52 2p": 0.81, "In39 3d": 0.65, "Ga13 2p": 0.6, "O181 1s": 0.21, "Ga36 2p": 0.14, "O222 1s": 0.28, "O110 1s": 0.27, "O70 1s": 0.06, "O220 1s": 0.16, "O107 1s": 0.2, "O96 1s": 0.04, "O206 1s": 0.2, "O215 1s": 0.13, "Zn50 2p": 0.06, "O225 1s": 0.08, "Zn49 2p": 0.12, "O204 1s": 0.03}}], "agreement_of_the_functionals_on_the_changes": {"margin": 0.1, "all methods": {"on_each_atom's_sign": {"agree": 8, "disagree": 0, "too_close_to_tell": 2}, "on_each_pair's_order": {"agree": 34, "disagree": 0, "too_close_to_tell": 11}}, "r²SCAN against HSE06": {"on_each_atom's_sign": {"agree": 8, "disagree": 0, "too_close_to_tell": 2}, "on_each_pair's_order": {"agree": 34, "disagree": 0, "too_close_to_tell": 11}, "mean_difference": -0.032, "mean_absolute_difference_as_percent_of_the_mean_size": 6.6, "mean_absolute_difference_in_changes_between_atoms_as_percent_of_their_mean_size": 7.5}, "PBEsol against HSE06": {"on_each_atom's_sign": {"agree": 8, "disagree": 0, "too_close_to_tell": 2}, "on_each_pair's_order": {"agree": 34, "disagree": 0, "too_close_to_tell": 11}, "mean_difference": -0.061, "mean_absolute_difference_as_percent_of_the_mean_size": 13.0, "mean_absolute_difference_in_changes_between_atoms_as_percent_of_their_mean_size": 16.7}}, "median minutes for one hole on 32 CPUs, with each functional starting from the last one's orbitals": {"PBEsol": 8.9, "r²SCAN": 8.3, "HSE06": 98.2}, "run_times": ["single points of the ground state in VASP, in PBEsol, then r²SCAN, then HSE06, 3 runs (259 to 260 atoms): 9,054 to 9,690 s each on 32 vCPUs (AMD EPYC).", "single points with a core hole in VASP, in PBEsol, then r²SCAN, then HSE06, 30 runs (259 to 260 atoms): 4,345 to 11,007 s each on 32 vCPUs (AMD EPYC, Intel Xeon)."]}